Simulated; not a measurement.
{"formula": "YBiTe3", "space_group": "P2_1/m", "property": "refractive index and optical absorption", "method": {"name": "r²SCAN with spin–orbit coupling, by independent particles, with the shift that would give HSE06's gap without the coupling, and without excitons, local fields or phonons", "program": "dft", "known_error": "In our tests it missed 15 measured gaps of compounds of Tl, Pb or Bi by 0.4 eV on average, mostly too low, and eight refractive indices were 4% too high."}, "notes": ["Each transition is smeared by 0.1 eV, which limits how well an onset is placed.", "The remaining notes are on the crystal's structure and ground state.", "The ground state's two gaps alone don't show whether spin–orbit coupling has inverted the bands.", "Without spin–orbit coupling, the gap in r²SCAN+rVV10 of a compound of Pb, Bi or Po can be far wider than the real one, as it is in PbTe and Bi₂Te₃.", "With spin–orbit coupling a gap in r²SCAN+rVV10 is usually too narrow, unless the bands are inverted, so it needn't be nearer the real one than the gap without."], "caution": "Some of these results are doubtful; see the notes after them.", "structure": {"cell": {"a": 7.573, "b": 4.362, "c": 11.111, "beta": 101.67}, "sites": [["Y", "2e", 0.2341, 0.25, 0.4897], ["Bi", "2e", 0.3564, 0.25, 0.8558], ["Te", "2e", 0.5407, 0.25, 0.3454], ["Te", "2e", 0.7558, 0.25, 0.9869], ["Te", "2e", 0.9704, 0.25, 0.6698]], "relaxed_in": "r²SCAN+rVV10", "starting_structure": "a calculated one from the Alexandria database"}, "values": {"refractive_index_at_long_wavelengths": 3.73, "electronic_permittivity": 13.9, "refractive_index_at_589_nm": 4.2, "refractive_index_at_589_nm_by_polarisation": {"at 48° from c": 4.14, "along b": 4.16, "at 36° from a": 4.3}, "birefringence_at_long_wavelengths": 0.4, "birefringence_at_589_nm": 0.169, "abbe_number": null, "onset_of_direct_absorption_at_1_per_μm_eV": 0.93, "onset_above_band_gap_eV": 0.33, "onset_of_direct_absorption_at_10_per_μm_eV": 1.26, "direct_absorption_at_589_nm_per_μm": 24, "efficiency_of_an_ideal_solar_cell_0.5_μm_thick_by_direct_absorption_percent": 15.8}, "ground_state": {"method": "r²SCAN+rVV10", "program": "dft", "energy_above_hull_meV_per_atom": 32, "magnetic_order": "none"}, "notes_on_the_results": {"notes": ["Every transition is moved up by 0.29 eV, which without the coupling would make the least direct gap 1.64 eV, as in HSE06. The coupling narrows r²SCAN's least direct gap by 0.71 eV, to 0.64 eV, which the shift makes 0.93 eV. It narrows r²SCAN's band gap by 0.89 eV, and the same change turns the 1.50 eV in HSE06 into 0.61 eV.", "The polarisations' onsets lie close together: their spread, from where one reaches 1 per μm to where all do, is 0.04 eV.", "Up to 8 eV, the mean ε₂, smoothed by 0.1 eV, has a peak of 17 at 2.6 eV.", "Light of 589 nm lies above the direct gap, so the index there is the real part of a complex one, which we haven't tested and which can change fast with the wavelength. The mean index rises by 0.1246 from 656 to 486 nm, for an Abbe number of 25.7, which doesn't count, since the crystal absorbs at or near those wavelengths.", "Sunlight (AM1.5G) offers 61.9 mA/cm² above the band gap of 0.61 eV, of which a film 500 nm thick on a mirror, with no reflection at its front, absorbs 51.2 by direct transitions. With only the radiative loss of a perfect absorber with that gap, a film's efficiency would be 15.8%.", "Without the coupling, by the same functional and shift, absorption would reach 1 per μm at 1.73 eV, which is 0.23 eV above its band gap of 1.50 eV; the spread between polarisations would be 0.10 eV; at 589 nm the absorption would be 12 per μm and the index 4.67; a film's efficiency would be 24.4%.", "HSE06's own gap with the coupling is 0.47 eV, where this spectrum takes 0.61.", "The remaining notes are on the crystal's structure and ground state.", "Another structure of this formula, one from the Materials Project in space group R3m, lies 6 meV per atom below the crystal."]}, "run_times": {"this_property": ["r²SCAN single point, 2 runs (10 atoms): 10 s (30 k-points) and 20 s (120 k-points) on 4 vCPUs (AMD EPYC).", "r²SCAN single point with band energies (10 atoms, 30 k-points, bands at 69 k-points): 16 s on 16 vCPUs (AMD EPYC).", "r²SCAN single point with band energies, 3 runs (10 atoms, 30 k-points): from 15 s (bands at 19 k-points) to 36 s (bands at 41 k-points) on 4 vCPUs (AMD EPYC), summing to 70 s.", "HSE06 single point with band energies (10 atoms, 50 k-points, bands at 8 k-points): 34 s on 16 vCPUs (AMD EPYC).", "r²SCAN+SOC single point with band energies (10 atoms, 30 k-points, with a search for the band edges over many further k-points): 10 s on 16 vCPUs (AMD EPYC).", "r²SCAN+SOC single point with independent-particle optics (10 atoms, 80 k-points, 640-point k-mesh for the optics, 292 bands): 6.7 min on 16 vCPUs (AMD EPYC).", "r²SCAN single point with independent-particle optics (10 atoms, 80 k-points, 640-point k-mesh for the optics, 146 bands): 46 s on 16 vCPUs (AMD EPYC).", "r²SCAN single point with independent-particle optics (10 atoms, 48 k-points, 24-point k-mesh for the optics, 146 bands, k·p interpolation between the k-points): 72 s on 4 vCPUs (AMD EPYC).", "Together these used 2.4 vCPU-hours."]}}